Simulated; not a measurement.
{"material": "amorphous Si₉₃O₇ at 2.329 g/cm³", "nominal_atomic_percent": {"O": 7.0, "Si": 93.0}, "how_its_cells_were_made": "Learned potentials (NEPs) cooled 6 melts of about 100 atoms (starting temperature 2000 to 2200 K) at 3.4 to 60 K/ps, at the stated density. Of several coolings of each, the amorphous one of lowest energy was annealed by the learned potential PET-MAD. The amorphous ones were 6 from NEP89. VASP, in r²SCAN+rVV10 without spin, then relaxed each glass's atoms at 0 K. Springs hindered gas molecules from forming while it was hot. The density is an input. So fast a quench leaves far more dangling bonds than a real film has, and the composition may really crystallise or unmix.", "cell": "Number 1 of 6. One cell's values scatter about the glass's.", "atoms_in_the_cell": {"O": 7, "Si": 93}, "structure": {"method": "A learned potential's quench, last relaxed in r²SCAN+rVV10 by our DFT code.", "cubic_cell_side_angstrom": 12.476, "positions_angstrom": {"O": [[10.57, 1.52, 8.96], [1.71, 8.25, 5.94], [3.01, 10.17, 4.68], [1.34, 10.76, 6.64], [3.64, 9.57, 7.21], [2.59, 11.89, 8.55], [0.04, 12.37, 8.41]], "Si": [[9.82, 3.52, 12.2], [1.36, 9.92, 11.68], [3.15, 1.39, 2.45], [6.91, 3.43, 3.92], [10.79, 12.02, 12.35], [6.26, 5.26, 8.23], [8.37, 6.38, 7.83], [1.91, 1.18, 11.24], [10.8, 8.21, 0.35], [4.52, 4.78, 1.74], [7.83, 6.66, 11.39], [8.08, 6.66, 2.68], [2.24, 5.23, 6.83], [6.84, 8.8, 11.34], [10.37, 9.44, 9.49], [4.35, 6.91, 0.93], [0.84, 8.11, 2.65], [0.32, 9.51, 9.58], [4.04, 2.64, 9.01], [1.49, 3.6, 5.3], [7.41, 1.76, 9.34], [9.33, 1.64, 5.88], [8.48, 10.68, 2.26], [2.44, 9.68, 6.12], [4.58, 10.53, 1.56], [12.27, 2.32, 6.28], [0.66, 12.03, 12.37], [3.71, 10.23, 11.83], [9.97, 8.99, 5.41], [3.01, 7.31, 2.87], [4.77, 8.67, 8.03], [10.64, 10.28, 1.5], [5.99, 2.93, 7.74], [2.19, 4.37, 1.32], [9.42, 11.33, 10.49], [0.62, 7.98, 0.36], [4.68, 8.63, 10.44], [11.15, 11.07, 5.04], [8.57, 0.56, 2.11], [10.31, 3.56, 6.74], [9.03, 8.68, 7.61], [0.04, 10.43, 3.15], [7.95, 1.42, 4.11], [3.93, 9.37, 3.55], [11.27, 6.99, 5.37], [3.98, 5.29, 3.9], [7.16, 10.63, 9.98], [6.16, 1.2, 11.3], [8.38, 5.15, 0.76], [5.1, 0.16, 2.45], [5.11, 11.74, 10.65], [6.74, 9.8, 0.95], [5.43, 2.36, 5.46], [6.93, 9.78, 7.78], [6.28, 5.02, 10.57], [4.83, 3.09, 11.21], [4.37, 6.5, 11.11], [1.11, 5.73, 12.26], [6.67, 1.34, 1.08], [3.06, 2.49, 0.31], [12.12, 1.48, 8.46], [6.56, 3.64, 1.62], [11.9, 4.35, 11.39], [3.41, 0.42, 9.55], [0.67, 2.8, 10.06], [2.3, 5.96, 10.27], [1.16, 11.22, 8.21], [3.44, 2.93, 4.36], [5.6, 6.4, 5.19], [1.07, 0.07, 2.2], [0.62, 4.06, 3.11], [5.94, 8.45, 4.17], [11.98, 6.21, 3.28], [11.99, 1.9, 2.63], [2.23, 4.09, 8.89], [9.73, 4.7, 8.73], [0.81, 7.08, 6.71], [7.67, 5.46, 4.61], [11.2, 0.96, 4.62], [9.3, 0.46, 8.89], [4.48, 6.39, 7.24], [7.37, 11.18, 5.96], [11.35, 5.97, 9.81], [10.31, 1.58, 0.98], [9.93, 7.54, 10.78], [0.72, 7.27, 9.04], [7.98, 9.62, 4.32], [9.53, 5.57, 5.94], [9.46, 12.0, 6.78], [8.4, 3.62, 10.33], [6.26, 7.81, 1.94], [10.17, 6.59, 1.88], [6.04, 0.21, 4.69]]}}, "density": {"method": "It's an input.", "g_per_cm3": 2.33}, "pressure": {"method": "The static pressure at that density, in r²SCAN+rVV10 by our DFT code.", "known_error": "It was within 1.5 GPa of VASP's in 19 films. It depends on the quench, and isn't a prediction of a deposited film's stress.", "gpa": 0.6}, "thermal_conductivity": {"method": "Calculated by the harmonic theory of Allen and Feldman, in r²SCAN+rVV10 without spin, by our plane-wave PAW DFT code. That relaxed the cell's atoms again at its volume, to 0.003 eV/Å, and found its force constants by perturbation theory, at 500 eV and the k-point (¼, ¼, ¼). They were interpolated to 4×4×4 wavevectors. The long-ranged forces of the Born charges are left out in this cell, where the filled and empty levels at that k-point, which may be a defect's, lie within 0.5 eV, and the levels there are smeared by 0.05 eV. A mode's diffusivity sums its couplings to the others by the heat flux, and we gave that sum's delta function a Gaussian's standard deviation of 1.1 meV, which is four spacings of the lower half of the modes. The modes have Bose–Einstein statistics, and the structure is frozen at every temperature. Anharmonicity, the long free paths of sound waves, any electrons' heat and a film's interfaces are left out.", "known_error": "It failed its check, and can read far too low. For 17 films of silicon nitride, silicon and carbon at room temperature, it gave a median 0.7 of the measured value, and 0.4 to 1.0 for eight in ten. It told them apart no better than one constant does. Hydrogenated silicon came out at a third of the measured value, and a bulk diamond-like carbon at under a tenth. Three carbon films read 0.8 to 1.5 at room temperature, and 0.4 to 0.9 at 100 K.", "cautions": ["Some of these results are doubtful; see the notes after them."], "at_300_k_w_per_m_k": 0.769, "along_x_y_and_z_at_300_k_w_per_m_k": [0.772, 0.83, 0.703], "by_temperature_w_per_m_k": {"100 K": 0.458, "150 K": 0.605, "200 K": 0.689, "250 K": 0.738, "300 K": 0.769, "400 K": 0.803, "500 K": 0.82, "600 K": 0.829}, "notes_on_the_results": {"cautions": ["In this cell, halving or doubling the Gaussian changes the value at 300 K by 10%.", "In this cell, halving or doubling the Gaussian changes the value at 100 K by 16%."]}}, "run_times": ["r²SCAN+rVV10 relaxation, perturbation theory and Allen–Feldman sums in our DFT code (100 atoms): 989 s on 16 vCPUs (AMD EPYC)."]}